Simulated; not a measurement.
{"title": "Electromigration barriers: the Al adatom on CuAl(20-1)", "crystal": {"formula": "CuAl", "structure": "space group C2/m", "space group": "C2/m (12)", "r²SCAN conventional cell's edges in Å, and its angles": [11.975, 4.066, 6.854, 90.0, 124.883, 90.0]}, "face": "An ideal cut, bare and relaxed, with no search for a reconstruction or segregation. It has Al and Cu outermost. Of this plane's 8 ideal cuts it's the lowest in r²SCAN, at the exact composition. Those cuts are all between whole layers. A face with only part of its top layer wasn't among them, and can be lower.", "method": "Plane-wave PAW DFT, in a periodic slab of 80 atoms, 8.3 Å thick, with its lowest layers held, about 15 Å of vacuum and a dipole correction, at the perfect crystal's lattice at 0 K, with no spin–orbit coupling or zero-point energy. The learned potential PET-MAD proposed the starting structures, and gives none of the values. Structures and vibrations are r²SCAN's, without spin, with 0.25 eV of Gaussian smearing and k-points about 0.18 Å⁻¹ apart. Energies are single points on an interpolated mesh that is twice as fine, extrapolated from 0.15 eV of smearing to none, each with a search for lower electronic and magnetic states at 0.27 Å⁻¹. PBEsol and RPBE take those structures, scaled to their own volumes of the crystal. The smooth cutoff's middle is 450 eV in r²SCAN and 360 eV in the others. The vibrations of form 2 and form 3 were run separately, in 13 minutes on an H100, and aren't among its listed runs.", "lab_check": "This method missed its lab check. The main method differed from 11 measured barriers of a metal's own adatom, on faces of Al, Cu, Ir, Rh and W, by 22% on average (9 too high), and gave no value for 1 more. Our limit for passing is 20%. Vacancies, formation energies and compounds' faces are unchecked.", "our_tests": "In r²SCAN, on pure metals, larger slabs moved 47 defects' easiest barriers on average by 5% of their mean size (0.29 eV at most, and 8 by over 10%), their formation energies by 10% (0.22 eV, and 22), and 39 activation energies by 4% (0.28 eV, and 7). Denser k-points moved barriers and activation energies by under 1% on average, and δD's prefactor by up to twofold. Compounds' faces weren't tested so. A search can miss a lower form or route. ", "about": "As this defect travels it carries 1 Al atom with it. A migration barrier is the highest saddle of the lowest route found on which the defect advances without end, over the lowest form that has the same atoms, which needn't lie on that route. How much it carries depends on its number too, so the activation energy adds its formation energy, with atoms taken from or given to the bulk. That is an effective energy at 300 °C, with the chemical potentials that the bulk's single defects set at the exact composition. δD is its number per area in equilibrium, with its vibrations' entropy, times its diffusion coefficient and an atom's volume, on a terrace with no steps or thermal expansion. Neither δD nor the activation energy is given where it forms for under 0.15 eV in this slab, since a face with so cheap a defect wouldn't stay as it was cut. Rates are from classical harmonic transition-state theory, with the forms in equilibrium with each other, and are poor for barriers under about 0.15 eV. All methods use r²SCAN's vibrations of all the free atoms, in which any mode under 0.8 THz counts as that, but for a saddle's unstable one. Diffusion is that of a walk on the listed hops. A hop with no prefactor of its own takes that of r²SCAN's limiting one, and a form with no vibrations of its own takes the entropy of r²SCAN's lowest. The walk's count of parallel paths can be threefold off. The temperatures stand for a working chip, an accelerated test and the hottest step in making its wiring, at zero pressure. The current's force isn't calculated here. Lengths are in Å, volumes in Å³, charges in e and moments in μB. Bader charges are rough, and are left out where the program found their basins unstable.", "search": {"about": "The potential tried the extra atom's hops, alone and in exchange with a neighbour. The defect could have at most two further misplaced atoms or empty sites, within about 5 Å, and no deeper than 1.6 Å. It sought no saddle over 7 eV. r²SCAN screened the likely hops by single points, and refined the lowest routes by climbing-image elastic bands.", "on the potential": {"forms": 7, "elastic bands": 96}, "in r²SCAN": {"single points": 13, "relaxations": 5, "elastic bands": 2}}, "supercell": [[10.164, -5.9908, 0.0], [10.164, 5.9908, 0.0], [0.0, 0.0, 23.0]], "top layers of the clean face, in r²SCAN": {"Al": {"mean Bader charge": 1.28}, "Cu": {"mean Bader charge": -1.88}}, "forms, with energies over each method's lowest": [{"form": 1, "energy, eV": {"r²SCAN": 0.0, "PBEsol": 0.0, "RPBE": 0.0}, "in r²SCAN": {"parts": [{"part": "Al adatom", "height over the top": 0.55, "straight beneath": "no atom", "neighbours": {"Cu": "2 at 2.60, 1 at 2.93", "Al": "3 at 2.64, 1 at 2.80"}, "Bader charge": 0.53}], "structure": {"elements, in order": "Al15Cu20Al26Cu20", "positions": [[12.1968, -1.4691, 7.3426], [4.0656, 1.5421, 7.8519], [14.2296, -1.9622, 9.3098], [16.2624, -1.4691, 7.3426], [8.1312, 1.5421, 7.8519], [8.1312, 4.0286, 9.3098], [10.164, 4.5217, 7.3426], [12.1968, 1.5421, 7.8519], [12.1968, 4.0286, 9.3098], [4.0656, -1.4691, 7.3426], [16.2624, 1.5421, 7.8519], [6.0984, -1.9622, 9.3098], [8.1312, -1.4691, 7.3426], [10.164, -4.4487, 7.8519], [10.164, -1.9622, 9.3098], [12.1968, -3.9244, 6.5], [2.0328, 0.0581, 8.0486], [12.1968, -3.4791, 9.0037], [12.1968, -0.4453, 9.616], [6.0984, 2.0664, 6.5], [6.0984, 0.0581, 8.0486], [6.0984, 2.5117, 9.0037], [16.2624, -0.4453, 9.616], [10.164, 2.0664, 6.5], [10.164, 0.0581, 8.0486], [10.164, 2.5117, 9.0037], [10.164, 5.5455, 9.616], [14.2296, 2.0664, 6.5], [14.2296, 0.0581, 8.0486], [14.2296, 2.5117, 9.0037], [4.0656, -0.4453, 9.616], [8.1312, -3.9244, 6.5], [18.2952, 0.0581, 8.0486], [8.1312, -3.4791, 9.0037], [8.1312, -0.4453, 9.616], [2.027, 0.5005, 10.8118], [12.173, -2.4685, 11.2918], [14.2309, -3.6019, 12.8499], [12.1386, -4.2421, 14.8887], [6.1043, 0.5004, 10.8117], [6.1228, 3.5226, 11.2915], [8.1167, 2.5126, 13.1339], [18.2801, -0.7078, 13.557], [6.158, 1.7489, 14.8892], [10.1622, 0.51, 10.7912], [10.1529, 3.5104, 11.292], [12.1986, 2.549, 13.1148], [2.0332, -0.6688, 13.5789], [10.1698, 1.7784, 14.7897], [14.2297, 0.5094, 10.7683], [14.2298, 3.5027, 11.2943], [6.0973, -3.4415, 13.1149], [6.0986, -0.6686, 13.5786], [14.23, 1.8207, 14.8151], [18.2971, 0.5099, 10.7911], [8.1423, -2.4803, 11.2921], [10.1794, -3.4782, 13.1341], [10.1798, -0.7083, 13.5576], [8.1264, -4.2123, 14.79], [14.2306, -2.6844, 15.3232], [14.23, -0.6033, 13.4495], [4.0657, 1.9459, 10.4879], [10.1554, 5.9472, 12.1037], [12.2713, -2.0903, 13.7169], [4.0662, 0.4958, 14.5103], [8.126, 1.9897, 10.6066], [4.0657, -0.0736, 12.1019], [16.1893, -2.0902, 13.7165], [8.1537, 0.4078, 14.4974], [12.1967, 1.9856, 10.5913], [8.1402, -0.0436, 12.1038], [10.1588, 3.9311, 13.6646], [12.2115, 0.4375, 14.4877], [16.2627, 1.9856, 10.5914], [12.1886, -0.0445, 12.1054], [4.0659, -2.0457, 13.6705], [16.2486, 0.4379, 14.4877], [10.1693, -4.0009, 10.6067], [16.2709, -0.0442, 12.1054], [8.1371, -2.0597, 13.6647], [10.1422, -5.5831, 14.4973]]}}}, {"form": 2, "energy, eV": {"r²SCAN": 0.05, "PBEsol": 0.07, "RPBE": 0.02}, "in r²SCAN": {"parts": [{"part": "Al on Cu's site", "site's depth under the top": 0.3}, {"part": "Cu adatom", "height over the top": 0.31, "straight beneath": "no atom", "neighbours": {"Al": "1 at 2.33, 2 at 2.48, 1 at 2.68, 1 at 2.73", "Cu": "2 at 2.59"}}], "the parts' distances from each other, from an antisite's lattice site": [2.65], "its vibrations' entropy over form 1's, in k": -0.4}}, {"form": 3, "energy, eV": {"r²SCAN": 0.11, "PBEsol": 0.1, "RPBE": 0.06}, "in r²SCAN": {"parts": [{"part": "Al on Cu's site", "site's depth under the top": 0.3}, {"part": "Cu adatom", "height over the top": 0.27, "straight beneath": "no atom", "neighbours": {"Al": "1 at 2.34, 2 at 2.48, 1 at 2.65", "Cu": "2 at 2.54, 1 at 2.71"}}], "the parts' distances from each other, from an antisite's lattice site": [3.87], "its vibrations' entropy over form 1's, in k": -0.1, "its share of these defects at 300 °C": 0.13}}, {"form": 4, "energy, eV": {"r²SCAN": 0.69, "PBEsol": 0.64, "RPBE": 0.63}, "in r²SCAN": {"parts": [{"part": "Al adatom", "height over the top": 1.18, "straight beneath": "Al, 8.6 down", "neighbours": {"Cu": "2 at 2.42", "Al": "1 at 2.72"}}]}}], "hops, with energies likewise": [{"hop": 1, "from form": 1, "to form": 4, "moves": ["Al goes 2.38 Å"], "saddle, eV": {"r²SCAN": 0.73, "PBEsol": 0.64, "RPBE": 0.65}, "r²SCAN Vineyard prefactor from form 1, THz": 11.0}, {"hop": 2, "from form": 1, "to form": 1, "moves": ["Al goes 4.45 Å, from Al's site to off the sites", "Al goes 2.57 Å, from off the sites to Al's site"], "saddle, eV": {"r²SCAN": 1.36, "PBEsol": 1.26, "RPBE": 1.19}, "r²SCAN Vineyard prefactor from form 1, THz": 13.0}], "directions": {"along [0-10]": {"the hops in one period of r²SCAN's route, each in some orientation and sense": [1, 1], "limiting hop": {"r²SCAN": 1, "PBEsol": 1, "RPBE": 1}, "migration barrier, eV": {"r²SCAN": 0.73, "PBEsol": 0.64, "RPBE": 0.65, "spread": "0.08 eV, or 13% of their mean size"}, "rates": {"r²SCAN unstable mode, i THz": 1.8, "r²SCAN Vineyard prefactor from form 1, in the fixed cell, THz": 11.0, "log10 of the passages over one such saddle each way, per second, over the number of defects in the lowest form": {"100 °C": {"r²SCAN": 3.2, "PBEsol": 4.3, "RPBE": 4.3, "spread": 1.1}, "300 °C": {"r²SCAN": 6.6, "PBEsol": 7.4, "RPBE": 7.3, "spread": 0.8}, "400 °C": {"r²SCAN": 7.6, "PBEsol": 8.2, "RPBE": 8.2, "spread": 0.6}}}, "log10 of the defect's own diffusion coefficient at 300 °C, in cm²/s": {"r²SCAN": -8.6, "PBEsol": -7.9, "RPBE": -8.0}, "limiting saddle, in r²SCAN": {"moving atoms": [{"element": "Al", "off the straight line": 0.31, "neighbours": {"Cu": "1 at 2.43, 1 at 2.49", "Al": "1 at 2.75, 1 at 2.93"}, "Bader charge": 0.63}], "structure": {"elements, in order": "Al15Cu20Al26Cu20", "positions": [[12.1968, -1.4691, 7.3426], [4.0656, 1.5421, 7.8519], [14.2296, -1.9622, 9.3098], [16.2624, -1.4691, 7.3426], [8.1312, 1.5421, 7.8519], [8.1312, 4.0286, 9.3098], [10.164, 4.5217, 7.3426], [12.1968, 1.5421, 7.8519], [12.1968, 4.0286, 9.3098], [4.0656, -1.4691, 7.3426], [16.2624, 1.5421, 7.8519], [6.0984, -1.9622, 9.3098], [8.1312, -1.4691, 7.3426], [10.164, -4.4487, 7.8519], [10.164, -1.9622, 9.3098], [12.1968, -3.9244, 6.5], [2.0328, 0.0581, 8.0486], [12.1968, -3.4791, 9.0037], [12.1968, -0.4453, 9.616], [6.0984, 2.0664, 6.5], [6.0984, 0.0581, 8.0486], [6.0984, 2.5117, 9.0037], [16.2624, -0.4453, 9.616], [10.164, 2.0664, 6.5], [10.164, 0.0581, 8.0486], [10.164, 2.5117, 9.0037], [10.164, 5.5455, 9.616], [14.2296, 2.0664, 6.5], [14.2296, 0.0581, 8.0486], [14.2296, 2.5117, 9.0037], [4.0656, -0.4453, 9.616], [8.1312, -3.9244, 6.5], [18.2952, 0.0581, 8.0486], [8.1312, -3.4791, 9.0037], [8.1312, -0.4453, 9.616], [2.0335, 0.5038, 10.8118], [12.1918, -2.4674, 11.2456], [14.205, -3.5022, 13.0973], [12.2308, -4.1748, 14.9818], [6.0979, 0.5065, 10.797], [6.0815, 3.5029, 11.3004], [8.1365, 2.5257, 13.1329], [18.3104, -0.7101, 13.5894], [6.0876, 1.7775, 14.7965], [10.1598, 0.5076, 10.7891], [10.1623, 3.5093, 11.2974], [12.2045, 2.5018, 13.11], [2.0388, -0.6641, 13.5795], [10.1923, 1.7576, 14.8031], [14.2315, 0.5052, 10.778], [14.2292, 3.5008, 11.2991], [6.0985, -3.474, 13.1235], [6.0994, -0.7097, 13.5793], [14.2229, 1.7621, 14.8181], [18.3029, 0.5077, 10.7917], [8.1453, -2.4871, 11.2895], [10.1998, -3.4989, 13.1158], [10.1671, -0.7013, 13.5415], [8.1445, -4.2234, 14.7842], [12.9181, -1.6611, 15.8606], [14.2384, -0.6753, 13.4372], [4.062, 1.9762, 10.5803], [10.1652, 5.9496, 12.1165], [12.191, -2.087, 13.5859], [4.0677, 0.408, 14.5031], [8.1267, 1.9874, 10.6031], [4.0705, -0.0485, 12.1083], [16.2462, -2.0671, 13.6809], [8.1363, 0.4153, 14.4814], [12.1962, 1.9815, 10.5699], [8.1263, -0.0491, 12.1001], [10.1861, 3.9174, 13.6744], [12.2216, 0.355, 14.5734], [16.2649, 1.9831, 10.5953], [12.1884, -0.0045, 12.121], [4.0577, -2.0759, 13.6746], [16.2619, 0.4088, 14.4798], [10.1689, -4.0141, 10.584], [16.2858, -0.0466, 12.0937], [8.1423, -2.0751, 13.6633], [10.1934, -5.5627, 14.5175]]}}}, "across [0-10]": {"the hops in one period of r²SCAN's route, each in some orientation and sense": [2], "limiting hop": {"r²SCAN": 2, "PBEsol": 2, "RPBE": 2}, "migration barrier, eV": {"r²SCAN": 1.36, "PBEsol": 1.26, "RPBE": 1.19, "spread": "0.17 eV, or 13% of their mean size"}, "rates": {"r²SCAN unstable mode, i THz": 2.7, "r²SCAN Vineyard prefactor from form 1, in the fixed cell, THz": 13.0, "log10 of the passages over one such saddle each way, per second, over the number of defects in the lowest form": {"100 °C": {"r²SCAN": -5.2, "PBEsol": -3.9, "RPBE": -3.0, "spread": 2.2}, "300 °C": {"r²SCAN": 1.2, "PBEsol": 2.0, "RPBE": 2.6, "spread": 1.4}, "400 °C": {"r²SCAN": 3.0, "PBEsol": 3.7, "RPBE": 4.2, "spread": 1.2}}}, "log10 of the defect's own diffusion coefficient at 300 °C, in cm²/s": {"r²SCAN": -13.1, "PBEsol": -12.3, "RPBE": -11.8}, "limiting saddle, in r²SCAN": {"moving atoms": [{"element": "Al", "off the straight line": 0.85, "neighbours": {"Cu": "1 at 2.35, 1 at 2.52", "Al": "1 at 2.59, 1 at 2.66"}, "Bader charge": 0.72}, {"element": "Al", "neighbours": {"Cu": "1 at 2.35, 1 at 2.51", "Al": "1 at 2.59, 1 at 2.67"}, "Bader charge": 0.82}], "structure": {"elements, in order": "Al15Cu20Al26Cu20", "positions": [[12.1968, -1.4691, 7.3426], [4.0656, 1.5421, 7.8519], [14.2296, -1.9622, 9.3098], [16.2624, -1.4691, 7.3426], [8.1312, 1.5421, 7.8519], [8.1312, 4.0286, 9.3098], [10.164, 4.5217, 7.3426], [12.1968, 1.5421, 7.8519], [12.1968, 4.0286, 9.3098], [4.0656, -1.4691, 7.3426], [16.2624, 1.5421, 7.8519], [6.0984, -1.9622, 9.3098], [8.1312, -1.4691, 7.3426], [10.164, -4.4487, 7.8519], [10.164, -1.9622, 9.3098], [12.1968, -3.9244, 6.5], [2.0328, 0.0581, 8.0486], [12.1968, -3.4791, 9.0037], [12.1968, -0.4453, 9.616], [6.0984, 2.0664, 6.5], [6.0984, 0.0581, 8.0486], [6.0984, 2.5117, 9.0037], [16.2624, -0.4453, 9.616], [10.164, 2.0664, 6.5], [10.164, 0.0581, 8.0486], [10.164, 2.5117, 9.0037], [10.164, 5.5455, 9.616], [14.2296, 2.0664, 6.5], [14.2296, 0.0581, 8.0486], [14.2296, 2.5117, 9.0037], [4.0656, -0.4453, 9.616], [8.1312, -3.9244, 6.5], [18.2952, 0.0581, 8.0486], [8.1312, -3.4791, 9.0037], [8.1312, -0.4453, 9.616], [2.0282, 0.5066, 10.7864], [12.1648, -2.4705, 11.2881], [14.2317, -3.5384, 12.9324], [12.0221, -5.7904, 15.8825], [6.1115, 0.5058, 10.7926], [6.1106, 3.5094, 11.2767], [8.1108, 2.4865, 13.1235], [18.2632, -0.7436, 13.4966], [6.0263, 1.7596, 14.7794], [10.1651, 0.5038, 10.7987], [10.1681, 3.5234, 11.2918], [12.1923, 2.5016, 13.097], [2.0175, -0.6662, 13.3707], [10.1575, 1.7318, 14.7849], [14.227, 0.5137, 10.7815], [14.2167, 3.5256, 11.3004], [6.0969, -3.4693, 13.1242], [6.0827, -0.7004, 13.5778], [14.2313, 1.7606, 14.8003], [18.2854, 0.517, 10.778], [8.1652, -2.5039, 11.3083], [10.289, -3.5614, 13.2383], [10.1636, -0.7296, 13.5379], [8.1443, -4.2656, 14.7557], [13.0515, -3.4745, 15.325], [14.2349, -0.7048, 13.5553], [4.0616, 1.9585, 10.518], [10.1332, 5.97, 12.1119], [12.2277, -2.0469, 13.6508], [3.9843, 0.3992, 14.5529], [8.1387, 1.9848, 10.5953], [4.0936, -0.0343, 12.1018], [16.2355, -2.0954, 13.6472], [8.1088, 0.3984, 14.4868], [12.1952, 1.9826, 10.5772], [8.1372, -0.0627, 12.1021], [10.1665, 3.8957, 13.6757], [12.1984, 0.4065, 14.4983], [16.2525, 1.9961, 10.6003], [12.203, -0.0221, 12.1102], [4.038, -2.0618, 13.6948], [16.2609, 0.3932, 14.4727], [10.1705, -4.002, 10.6159], [16.248, -0.0468, 12.0877], [8.141, -2.0916, 13.6757], [10.0874, -5.7119, 14.5463]]}}}}, "for reference, copper's adatom on (111), calculated alike": {"migration barrier, eV": {"r²SCAN": 0.05, "PBEsol": 0.05, "RPBE": 0.05}, "activation energy, with its formation, eV": {"r²SCAN": 0.94, "PBEsol": 0.99, "RPBE": 0.75}}, "doubts": ["Some of these results are doubtful; see the notes after them."], "notes_on_the_results": {"doubts": ["We chose this cut among ideal ones. ", "In r²SCAN the Al adatom on (20-1) forms for under 0.15 eV, so in equilibrium this face wouldn't stay as it was cut.", "In r²SCAN the Cu vacancy on (20-1) forms for under 0.15 eV, so in equilibrium this face wouldn't stay as it was cut."]}, "run_times": ["r²SCAN relaxation of the crystal, and its stresses in each functional, in the DFT code (10 atoms): 344 s on 16 vCPUs (AMD EPYC).", "r²SCAN relaxation of the clean face in the DFT code (16 atoms): 28 s on 16 vCPUs (Intel Xeon).", "r²SCAN relaxation (80 atoms): 71 s on 16 vCPUs (AMD EPYC 9755).", "r²SCAN single point, with a search for lower electronic states, in the DFT code (80 atoms): 532 s on 16 vCPUs (Intel Xeon 6975P-C).", "PBEsol single point, with a search for lower electronic states, in the DFT code (80 atoms): 186 s on 16 vCPUs (Intel Xeon 6975P-C).", "RPBE single point, with a search for lower electronic states, in the DFT code (80 atoms): 169 s on 16 vCPUs (Intel Xeon 6975P-C).", "r²SCAN vibrations in the DFT code (80 atoms): 2,212 s on 16 vCPUs (Intel Xeon).", "search for forms and paths on a learned potential (81 atoms): 1,062 s on 16 vCPUs (AMD EPYC).", "r²SCAN single points on proposed structures in the DFT code, 3 runs (81 atoms): 15 to 27 s each on one H100.", "r²SCAN relaxation, 5 runs (81 atoms): 10 to 18 s each on one H100.", "r²SCAN climbing-image elastic band in the DFT code, 2 runs (81 atoms): 478 to 1,636 s each on 16 vCPUs (AMD EPYC, Intel Xeon Platinum 8488C).", "r²SCAN single point, with a search for lower electronic states, in the DFT code, 6 runs (81 atoms): 21 to 27 s each on one H100.", "PBEsol single point, with a search for lower electronic states, in the DFT code, 6 runs (81 atoms): 17 to 22 s each on one H100.", "RPBE single point, with a search for lower electronic states, in the DFT code, 6 runs (81 atoms): 17 to 20 s each on one H100.", "r²SCAN vibrations, for some of the atoms, in the DFT code, 8 runs (81 atoms): 129 to 189 s each on one H100."]}